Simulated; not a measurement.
{"formula": "Na4Ga2S5", "space_group": "P2_1/c", "property": "elastic stiffness", "method": {"name": "r²SCAN, from the stresses under strains of about 1% with the atoms relaxed, at 0 K", "program": "dft", "known_error": "In our tests of r²SCAN on semiconductors and insulators without moments, the bulk modulus was typically 6% from the measured one (167 crystals), and the shear modulus 4%, mostly too high (57)."}, "notes": ["The constants are the independent ones, in Voigt's notation, with x along a and y in the plane of a and b.", "The first three moduli are a polycrystal's, as Hill's means of Reuss's and Voigt's bounds, and they give the sound speeds and the Debye temperature. The hydrostatic bulk modulus is a single crystal's, in the limit of zero pressure. The minimum conductivity is Cahill's estimate of what vibrations alone would carry in the same solid fully disordered, at high temperature, and isn't the crystal's.", "An elastically stable crystal can still have unstable vibrations.", "The remaining notes are on the crystal's structure and ground state.", "The gap in r²SCAN is typically 20 to 30% too narrow, by our tests."], "structure": {"cell": {"a": 7.966, "b": 6.113, "c": 19.849, "beta": 91.26}, "sites": [["Na", "4e", 0.077, 0.2442, 0.0435], ["Na", "4e", 0.1109, 0.5025, 0.2006], ["Na", "4e", 0.3464, 0.5226, 0.7832], ["Na", "4e", 0.4027, 0.5397, 0.6024], ["Ga", "4e", 0.1661, 0.0672, 0.8658], ["Ga", "4e", 0.3456, 0.5864, 0.9636], ["S", "4e", 0.0914, 0.0227, 0.1728], ["S", "4e", 0.1346, 0.0702, 0.4024], ["S", "4e", 0.2576, 0.5635, 0.4706], ["S", "4e", 0.3684, 0.014, 0.7928], ["S", "4e", 0.3892, 0.0242, 0.5745]], "relaxed_in": "r²SCAN", "starting_structure": "a calculated one from the Materials Project"}, "values": {"bulk_modulus_GPa": 31.6, "shear_modulus_GPa": 18.4, "young_modulus_GPa": 46.2, "poisson_ratio": 0.26, "elastically_stable": true, "elastic_constants_GPa": {"C11": 60.4, "C12": 21.8, "C13": 21.8, "C22": 53.4, "C23": 18.9, "C33": 50.8, "C44": 18.3, "C55": 19.8, "C66": 20.7, "C15": 5.5, "C25": 2.6, "C35": 5.1, "C46": 1.7}, "density_g_per_cm3": 2.69, "hydrostatic_bulk_modulus_GPa": 30.9, "bulk_modulus_bounds_GPa": [30.9, 32.2], "shear_modulus_bounds_GPa": [18.2, 18.6], "universal_anisotropy_index": 0.15, "bulk_over_shear_modulus": 1.72, "young_moduli_along_x_y_z_GPa": [46.5, 42.7, 39.8], "linear_compressibilities_along_x_y_z_per_TPa": [8.67, 11.1, 12.6], "longitudinal_sound_speed_km_per_s": 4.56, "transverse_sound_speed_km_per_s": 2.61, "mean_sound_speed_km_per_s": 2.9, "debye_temperature_K": 309, "minimum_lattice_thermal_conductivity_W_per_m_K": 0.69}, "ground_state": {"method": "r²SCAN", "program": "dft", "energy_above_hull_meV_per_atom": 0, "magnetic_order": "none"}, "run_times": {"this_property": ["r²SCAN relaxation in a fixed cell for the elastic constants, 9 runs (44 atoms, 24 k-points): from 18 s to 98 s (both of those: 5 steps) on 16 vCPUs, summing to 7.1 min."]}}